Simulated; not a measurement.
{"formula": "ZrCu2Zn", "space_group": "Fm-3m", "property": "dilute substitutional solute", "of": {"solute": "Al"}, "method": {"name": "r²SCAN supercell, relaxed in a fixed cell and corrected for its strain", "program": "dft", "known_error": "In pure non-magnetic metals, plain r²SCAN missed 22 measured heats of solution by 0.13 eV on average and up to 0.5, 32 changes of volume by 0.6 Å³ and up to 3.8, with transition metals' the worst, and 18 bindings with a vacancy by 0.07 eV and up to 0.2, and all three heats at saturation were 0.3 to 0.7 eV too high; no compound was checked."}, "notes": ["One atom of Al took the place of one of Zn or Cu or Zr in a supercell of 64 atoms that repeats every 10.7 Å, and the atoms were relaxed in the fixed cell. Each of three unlike sites was calculated."], "caution": "Some of these results are doubtful; see the notes after them.", "values": {"replaces": "Zn", "heat_of_solution_from_its_element_eV": -1.13, "chemical_potential_of_the_replaced_atom_for_that_heat_from_its_element_eV": -0.35, "heat_of_solution_at_saturation_eV": -0.12, "change_of_volume_Å3_per_solute_atom": 1.0}, "structure": {"cell": {"a": 6.16}, "sites": [["Zr", "4a", 0, 0, 0], ["Cu", "8c", 0.25, 0.25, 0.25], ["Zn", "4b", 0.5, 0.5, 0.5]], "relaxed_in": "r²SCAN", "starting_structure": "a measured one from the Crystallography Open Database"}, "ground_state": {"method": "r²SCAN", "program": "dft", "energy_above_hull_meV_per_atom": 0, "magnetic_order": "none"}, "notes_on_the_results": {"notes": ["Its heat of solution on Zn is −1.13 eV, counted from fcc Al (space group Fm-3m), so dissolving it gives off heat. That is for the growth of the host that favours the solute most, with a chemical potential, counted from the element at 0 K, of −0.35 eV for Zn, in equilibrium with solid Zr₁₄Cu₅₁ from the Materials Project and solid Zr₃Cu₂Zn₄ from our own calculations. The heat would be −0.28 eV on Cu and 0.33 eV on Zr, in the growth that favours each. So those differences needn't be site preferences. The Al prefers the site of Zn to that of Cu by 0.84 eV where the host is grown poorest in Zn or Cu, and the site of Zn to that of Cu by 0.80 eV where it is poorest in Zr. At saturation the heat on Zn is −0.12 eV, with chemical potentials, counted from the elements at 0 K, of −1.01 eV for Al and −0.35 eV for Zn, in equilibrium with solid Zr₁₄Cu₅₁ from the Materials Project, solid Zr₆Cu₁₆Al₇ from the Materials Project and solid Zr₃Cu₂Zn₄ from our own calculations. That heat depends on how stable solid Zr₃Cu₂Zn₄ really is, for which only a predicted structure was used. With little or no cost even then, it may dissolve far beyond the dilute limit, or form a compound that isn't listed.", "With the Al on Zn, relaxing moves the nearest atoms: 8 Cu by 0.01 Å inwards; 6 Zr by 0.01 Å outwards. The Al stays on the site, and as nearest neighbours has 8 Cu at 2.66 Å and 6 Zr at 3.09 Å. By the cell's stress and the host's bulk modulus, each atom of Al would swell the crystal by 1.0 Å³, or 7% of a mean atom's volume. This state has no moments, and no run started with one on the solute.", "On Cu the Al would change the volume by +4.1 Å³, and has 4 Zn at 2.69 Å, 4 Zr at 2.77 Å and 6 Cu at 3.03 Å.", "With the Al on Zr, a check fails. Of the 37 atoms over 5.1 Å away, it moves 1 by more than the 0.5 Å that is allowed. The largest such move is Zn's 0.51 Å, so the supercell may be too small for it, or the crystal unstable. That bears only on a much dearer site's figure.", "No site between the atoms was calculated. Each cell was relaxed again after the Al had been pushed 0.3 Å off its place, so that no symmetry could hold it. That lowered the cell's energy by 0.24 eV for the lone Al on Zr, and the results above are for that form. A lower form may still have been missed. Zero-point motion and the entropy of vibrations are left out."]}, "run_times": {"this_property": ["Choice of a supercell: 3 s on 16 vCPUs (AMD EPYC).", "r²SCAN single point, 3 runs (4 atoms, 3,456 k-points): 8 to 9 s each on 4 vCPUs (AMD EPYC), summing to 25 s.", "r²SCAN single point, 8 runs (64 atoms): from 23 s (3×3×3 k-mesh, spin-polarised) to 8.3 min (6×6×6 k-mesh) on 16 vCPUs (AMD EPYC), summing to 17 min.", "r²SCAN relaxation in a fixed cell, 10 runs (64 atoms, 3×3×3 k-mesh): from 15 s (3 steps) to 5.5 min (11 steps) on 16 vCPUs (AMD EPYC), summing to 14 min.", "Together these used 8.3 vCPU-hours.", "Its runs, timed or not, include those on the perfect crystal, but not any shared ones behind its elements' energies and its competing phases."]}}